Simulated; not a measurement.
{"formula": "BaScPt2Al", "space_group": "I-4m2", "property": "Bader charges", "method": {"name": "r²SCAN, with Bader's analysis of the density", "program": "our DFT code", "known_error": "In our tests on over 100 crystals, our DFT code's and VASP's mean charges of an element differed by 0.01 e in the median, and by about 0.3 e at most, in perchlorates, where our DFT code's match a calculation with all the electrons."}, "notes": ["A Bader charge is not an oxidation state: in a salt it's usually smaller, and in an alloy it also counts how the atoms share the space.", "Our own script averages the atoms' charges, and gives any maximum of the density on a bond between two like atoms of a non-metal or metalloid to those atoms.", "Electrons between the atoms, as in an electride, count as an atom's unless the density has a maximum there.", "The values leave out spin–orbit coupling."], "values": {"mean_charges_e": {"Ba": 1.23, "Sc": 1.57, "Pt": -2.16, "Al": 1.52}, "mean_basin_volumes_Å3": {"Ba": 25.0, "Sc": 11.4, "Pt": 33.0, "Al": 10.2}}, "structure": {"cell": {"a": 4.338, "c": 11.98}, "sites": [["Ba", "2a", 0, 0, 0], ["Sc", "2c", 0, 0.5, 0.25], ["Pt", "4e", 0, 0, 0.3776], ["Al", "2d", 0, 0.5, 0.75]], "relaxed_in": "r²SCAN", "starting_structure": "a calculated one from the Alexandria database"}, "ground_state": {"method": "r²SCAN", "program": "our DFT code", "energy_above_hull_meV_per_atom": 80, "magnetic_order": "none"}, "run_times": {"this_property": ["Our DFT code, r²SCAN single point with Bader charges (5 atoms, 864 k-points): 19 s on 4 vCPUs (AMD EPYC)."]}}